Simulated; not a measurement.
{"formula": "Hf3MoFe8", "space_group": "R3m", "property": "orbital make-up of the electronic states", "method": {"name": "r²SCAN, with Löwdin's projections of the states", "program": "our DFT code", "known_error": "In our tests on 61 crystals, our DFT code and VASP agreed within 0.05 eV on a centre and 1 point on a share nine times in ten, but another choice of orbitals often changes a share by 10 to 60% of itself, and typically moves a centre by 0.1 eV, or by 0.3 for an early metal's d and 0.7 for a metal's p."}, "notes": ["Our DFT code projects the states on free atoms' orbitals, made orthogonal by Löwdin's method, and our own script averages over energy, so counts and shares are approximate.", "A shell's centre is the mean energy of the middle 80% of its filled states, over all its element's atoms, and its marks are the means around their 10% and 90% points. Its count includes its share of the bonds, so a formally empty shell has one too.", "Energies are from the Fermi level, and states are counted down to −12 eV, or −17 for Hf 5d and Mo 4d. A shell may have gaps between its marks, so its centre is a mean and needn't be a level. Weight in a distant band can pull a mark far out, and the centre too.", "Densities of states are of both spins, and are converged to about 5%, except beside narrow peaks and in dips. Those at the Fermi level are averaged over about 0.1 eV, so beside a steep edge they take in its tail.", "The rest of the states lies in shells that aren't named, such as most elements' outer s, or in no orbital, as between the atoms. Most metals' empty p shells aren't projected on, so their neighbours' counts and shares take in part of that weight.", "These states are calculated without spin–orbit coupling, which would split Hf 5d.", "The remaining notes are on the crystal's structure and ground state.", "r²SCAN puts the magnetic metals Cr, Fe and Co too low in energy beside many of their compounds, so one that has been made can seem unstable, most of all where that element is among its competing phases.", "r²SCAN can give a metal moments that are too large, or that the real one lacks, and can choose the wrong order."], "values": {"filled_shells": {"Hf 5d": {"electrons_per_atom": 3.2, "centre_eV": -2.41, "lower_mark_eV": -4.7, "upper_mark_eV": -0.8}, "Mo 4d": {"electrons_per_atom": 5.4, "centre_eV": -1.88, "lower_mark_eV": -4.3, "upper_mark_eV": -0.3}, "Fe 3d": {"electrons_per_atom": 6.7, "centre_eV": -2.53, "lower_mark_eV": -4.3, "upper_mark_eV": -1.0}}, "states_at_the_fermi_level_per_eV_per_atom": 0.55, "mean_states_per_eV_per_atom_in_ranges_from_the_fermi_level": {"−1.5 to 0 eV": 1.24, "−0.3 to 0 eV": 0.59, "0 to 0.3 eV": 0.59, "0 to 1.5 eV": 0.91}, "shares_at_the_fermi_level_percent": {"Fe 3d": 52, "Hf 5d": 17, "Mo 4d": 17, "the rest": 15}, "states_at_the_fermi_level_per_eV_per_atom_of_its_element": {"Hf 5d": 0.37, "Mo 4d": 1.1, "Fe 3d": 0.43}}, "structure": {"cell": {"a": 4.93, "c": 24.152}, "sites": [["Hf", "3a", 0, 0, 0], ["Hf", "3a", 0, 0, 0.1276], ["Hf", "3a", 0, 0, 0.5066], ["Mo", "3a", 0, 0, 0.6287], ["Fe", "3a", 0, 0, 0.3152], ["Fe", "3a", 0, 0, 0.8158], ["Fe", "9b", 0.167, 0.833, 0.3984], ["Fe", "9b", 0.1673, 0.8327, 0.8992]], "relaxed_in": "r²SCAN", "starting_structure": "a calculated one from the Alexandria database"}, "ground_state": {"method": "r²SCAN", "program": "our DFT code", "energy_above_hull_meV_per_atom": 57, "magnetic_order": "ferrimagnetic"}, "notes_on_the_results": {"notes": ["Within 1.5 eV of the Fermi level the density of states, per eV and atom and averaged over about 0.1 eV, is highest (2.32) at −1.25 eV. It stays above half of that from −1.93 to −0.78 eV, which reaches beyond those 1.5 eV. Within 1.5 eV of the Fermi level it is lowest (0.55) at −0.05 eV."]}, "run_times": {"this_property": ["Our DFT code, r²SCAN single point with density of states (12 atoms, 9×9×9 k-mesh, 16×16×16 k-mesh for the density of states, spin-polarised): 3.2 min on 16 vCPUs (AMD EPYC)."]}}